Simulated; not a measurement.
{"formula": "YVO4", "space_group": "I4_1/a", "property": "surface energy and band edges", "of": {"face": "(0 0 1)", "termination": "2 O, with YV at 0.90 Å beneath it as cut"}, "method": {"name": "r²SCAN on a slab, with HSE06 for the band edges that are marked so", "program": "dft", "known_error": "In our tests on ten faces, ionisation energies were on average 0.4 eV off in HSE06 and 0.8 in r²SCAN, and up to 1.1 and 1.7 too low (MgO), and seven faces' affinities 0.3 and 0.4 eV off on average, and up to 0.9 and 1.2; the surface energy is untested."}, "notes": ["The cut breaks 15.8 Y–O (2.38 Å) bonds per nm², for the two new faces together.", "The slab is bare and stoichiometric. A learned potential (PET-OMat) chose its cut and starting positions, from which r²SCAN relaxed it, with its middle held. A reconstruction may have been missed.", "The remaining notes are on the crystal's structure and ground state.", "A real form can lie above another if it is made at high pressure or temperature. DFT can also misrank two forms, as r²SCAN puts rutile above anatase, and hcp Co above bcc.", "In our tests on thirteen oxides of pentavalent V, the gap in r²SCAN was from 13% narrower than the measured one to 30% wider, and more often wider."], "structure": {"origin_choice": 2, "cell": {"a": 5.028, "c": 11.203}, "sites": [["Y", "4a", 0, 0.25, 0.125], ["V", "4b", 0, 0.25, 0.625], ["O", "16f", 0.1446, 0.0034, 0.2946]], "relaxed_in": "r²SCAN", "starting_structure": "a calculated one from the Open Quantum Materials Database", "slab": {"atoms": 36, "thickness_A": 16.8, "surface_cell": {"a": 5.03, "b": 5.03, "gamma": 90.0}}}, "values": {"surface_energy_J_per_m2": 0.85, "ionisation_energy_eV": 7.57, "electron_affinity_eV": 4.39, "ionisation_energy_hse06_eV": 8.31, "electron_affinity_hse06_eV": 3.91, "gap_at_face_eV": 3.17, "tensile_surface_stress_averaged_over_directions_N_per_m": 1.8, "outer_atoms_move_out_from_slab_middle_A": {"O": -0.02}}, "ground_state": {"method": "r²SCAN", "program": "dft", "energy_above_hull_meV_per_atom": 24, "magnetic_order": "none"}, "notes_on_the_results": {"notes": ["The remaining notes are on the crystal's structure and ground state.", "The crystal's relaxation began in space group C2/c with 12 atoms in the primitive cell, and ended within 0.03 Å of the higher symmetry of space group I4_1/a.", "The crystal lies 24 meV per atom above another structure of this formula, a measured one (COD 9009764) in space group I4_1/amd."]}, "run_times": {"this_property": ["The learned potential PET-OMat, first guess at the structure, which DFT may not use (12 atoms): 11 s on 4 vCPUs (AMD EPYC).", "The learned potential PET-OMat, screening and relaxations of candidate slabs, 3 runs (at most 128 atoms): from 2.4 min (1 face) to 13 min (12 faces) on 16 vCPUs (AMD EPYC), summing to 18 min.", "r²SCAN relaxation in a fixed cell, 6 runs (cell with vacuum): from 9 s (24 atoms, 16 k-points, 5 steps) to 35 s (72 atoms, 9 k-points, 6 steps) on 16 vCPUs (AMD EPYC), summing to 2.0 min.", "r²SCAN single point, 8 runs: from 9 s (12 atoms, 96 k-points) to 27 s (36 atoms, 16 k-points, cell with vacuum) on 4 vCPUs (AMD EPYC), summing to 2.2 min.", "r²SCAN single point, 4 runs (cell with vacuum): from 11 s (48 atoms, 12 k-points) to 30 s (72 atoms, 12 k-points) on 16 vCPUs (AMD EPYC), summing to 78 s.", "r²SCAN single point with band energies, 3 runs (cell with vacuum): from 29 s (36 atoms, 16 k-points, bands at 38 k-points) to 52 s (72 atoms, 12 k-points, bands at 20 k-points) on 16 vCPUs (AMD EPYC), summing to 2.0 min.", "r²SCAN single point with band energies, 2 runs (12 atoms, bands at 1 k-point): 4 s (4×4×4 k-mesh) and 6 s (32 k-points) on 4 vCPUs (AMD EPYC).", "HSE06 single point with band energies (12 atoms, 32 k-points, bands at 2 k-points): 10 s on 16 vCPUs (AMD EPYC).", "HSE06 single point, 3 runs (cell with vacuum): from 13 s (24 atoms, 9 k-points) to 40 s (48 atoms, 4 k-points) on 16 vCPUs (AMD EPYC), summing to 90 s.", "Together these used 6.9 vCPU-hours.", "These runs were for 3 cuts of its faces together."]}}